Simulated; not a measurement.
{"formula": "SrRuO4Cl", "space_group": "P-1", "property": "magnetic ground state among collinear orders", "method": {"name": "r²SCAN", "program": "dft", "known_error": "On insulators without a U in our tests, it told rightly whether a magnet has a net moment or is an antiferromagnet in 124 of 135, missed measured ordered moments by 0.4 μB on average, and gave an order to 9 of 22 that really have none. Its competing phases and elements may have used any of our builds. Put on one zero, their energies agreed within 0.13 meV per atom in nine of ten, but about one magnetic run in fifty ended in another state."}, "notes": ["The moments are spins alone, and a site's is that within a sphere whose radius is about 0.4 of its atom's shortest bond. That holds only a third to three quarters of a 4d or 5d ion's spin.", "A label such as O2 counts that element's sites, in the structure's order."], "caution": "Some of these results are doubtful; see the notes after them.", "structure": {"cell": {"a": 5.487, "b": 7.207, "c": 7.255, "alpha": 77.62, "beta": 72.03, "gamma": 82.16}, "sites": [["Sr", "2i", 0.2273, 0.381, 0.2222], ["Ru", "2i", 0.4096, 0.796, 0.3322], ["Cl", "2i", 0.1892, 0.7184, 0.9048], ["O", "2i", 0.1608, 0.6471, 0.461], ["O", "2i", 0.2793, 0.0135, 0.2471], ["O", "2i", 0.3864, 0.217, 0.5281], ["O", "2i", 0.4353, 0.3224, 0.8611]], "relaxed_in": "r²SCAN", "starting_structure": "a calculated one from the Alexandria database"}, "values": {"magnetic_order": "ferromagnetic", "kind_of_order_is_decided_in_this_method": false, "net_moment_μB_per_formula_unit": 1.0, "magnetisation_T": 0.088, "site_moments_μB": {"Ru": 0.38, "O2": 0.05, "O3": 0.05, "O4": 0.14, "O1": 0.11}, "list_of_orders_from_another_structure_or_filling": [{"order": "spins opposed in none of the Ru–Ru pairs at 4.39 Å, all at 4.50 Å and none at 5.12 Å", "energy_meV_per_magnetic_atom": -0.2}, {"order": "parallel spins", "energy_meV_per_magnetic_atom": 0}, {"order": "spins opposed in all of the Ru–Ru pairs at 4.39 Å, all at 4.50 Å and half at 5.12 Å", "energy_meV_per_magnetic_atom": 0.1}, {"order": "spins opposed in all of the Ru–Ru pairs at 4.39 Å, all at 4.50 Å and all at 5.12 Å", "energy_meV_per_magnetic_atom": 0.3}]}, "ground_state": {"method": "r²SCAN", "program": "dft", "energy_above_hull_meV_per_atom": 84}, "notes_on_the_results": {"notes": ["By their coarse meshes of k-points, the list's energies can be several meV off.", "The runs in the list of orders had another structure, spin state or filling of the orbitals than the ground state, so their energies don't measure the coupling of its spins.", "The lowest orders that were compared lie within 1 meV per magnetic atom of each other, so in this method the crystal would order only below about 10 K, if at all, unless other pairs of spins couple more strongly.", "The crystal's relaxation began in space group C2/m with 14 atoms in the primitive cell, and didn't keep that symmetry.", "The magnetic order is undecided, since the lowest states are too close to rank with confidence. One of them has opposed spins and no net moment, and the values are for another.", "This is the lowest state found from 21 collinear starts. The list's distances and energies, per Ru, are from rougher runs with fewer k-points, on one structure from earlier in the search, far from the final one. With the two compared states relaxed and with the full k-points, the best other state (spins opposed in all of the pairs at 4.39 Å, all at 4.50 Å and half at 5.12 Å) lies 0.1 meV per Ru higher. The gap depends on the order: in r²SCAN and on the same k-points, another state, with opposed spins and no net moment, has a gap that is 0.09 eV wider. The list leaves out further states, from +0.4 up.", "Parallel spins gain 152 meV per Ru by a distortion that changes the crystal's symmetry, to which an opposed order led, and the comparison allows for that.", "Without a U, the gap in r²SCAN of a compound with moments on an open d shell can be several times too narrow.", "The ground state leaves out spin–orbit coupling, which is strong on Ru, and can change or remove the moments, and with them the order and any gap."]}}